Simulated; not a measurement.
{"material": "Mo(110) on Nb₂C(01−11) (anti-CdI₂ structure)", "family": "metal films on conducting carbides and nitrides", "design": {"metal": "Mo(110)", "substrate": "Nb2C(01-11)"}, "interface": "Mo(110) on Nb₂C(01−11) (anti-CdI₂ structure)", "metal_structure": "bcc", "model": "A clean film on a clean face, at 0 K. It is strained to a common cell with at least six of its atoms to a layer, and never to a smaller one or a multiple of that, even where the two lattices match, so it usually meets the face at many different sites. The work of adhesion is the work to part them, or twice the metal's surface energy if that is less. The contact angle follows from it by the Young–Dupré equation.", "method": "r²SCAN+rVV10 with PAW at 450 eV, in the DFT code. The learned potential PET-MAD searched for the face's reconstruction and the film's placing, and DFT relaxed the lowest that it found, with the ceramic's lower half held and the film's outer layers rigid. There is no dipole correction. Each material's crystal and surface energy, and an insulator's band edges, were calculated once beforehand, and aren't among this design's timed runs.", "check_against_measurements": {"summary": "The work of adhesion was compared with published wetting, mostly read at second hand (Samsonov 1980, Xiao 1996, Nicholas 1998, Frage 2002, and others). Nearly all is of liquid drops, whose works were divided by 0.78, the median ratio of the liquids' measured tensions to the calculated surface energies. Only six pairs on these crystals were scored, too few for a verdict. Changes between Ag, Cu, Co and Ni on TiN were 0.89 J/m² off, against 1.68 for predicting none. The one change of substrate was 2.7 J/m² off, against a single doubtful angle for Co on ZrN, so the least change is supported only for a change of metal. On TiN and TiC, Ag, Cu, Co and Sn came out 0.5 to 1.2 J/m² too high. Pairs that reacted in the laboratory or were disputed were left out, though some are allowed here, such as Co on TiC. The angle was not scored, and the height is unchecked. Those six are all on the rock salt structure. Two that were found later, Cu on Mo₂C and Ag on Ti₂SnC, were missed by 0.1 and 0.2 J/m². The second was calculated to wet fully, so its value is just twice silver's surface energy. The other structures are unchecked, as are films of Sb, Bi and compounds.", "properties": {"work of adhesion": {"bar": "missed, with an error in a change of 1.30 J/m² where at most 0.45 was allowed, on 4 independent changes where 8 were needed", "least_change_taken_as_resolved": "1.5 J/m²"}}}, "caution": "Some of these results are doubtful; see the notes after them.", "work_of_adhesion_J_per_m2": 4.52, "work_to_part_J_per_m2": 4.52, "work_to_part_before_sides_relax_J_per_m2": 4.96, "work_to_part_by_PET_MAD_J_per_m2": 3.9, "given_back_as_sides_relax_J_per_m2": {"film": 0.23, "ceramic": 0.21}, "contact_angle_degrees": 70, "metal_surface_energy_J_per_m2": 3.37, "ceramic_surface_energy_mean_of_both_faces_J_per_m2": 2.74, "first_layer_above_highest_ceramic_atom_angstrom": 1.96, "first_layer_to_nearest_ceramic_atom": {"Mo–Nb": {"least_angstrom": 2.54, "mean_angstrom": 2.72, "film_atoms": 13, "film_atoms_near_the_least": 10, "near_means_within_angstrom": 0.35}, "Mo–C": {"least_angstrom": 2.22, "mean_angstrom": 2.8, "film_atoms": 13, "film_atoms_near_the_least": 5, "near_means_within_angstrom": 0.35}}, "in_the_top_angstrom_of_a_cell_of_the_bare_face": "1 C and 2 Nb", "area_angstrom2": 88.5, "film_principal_strains": [0.0214, -0.046], "angle_as_laid_between_film_shortest_in_plane_bond_and_face_shortest_repeat_degrees": 29.8, "k_mesh": [4, 2, 1], "crystals": ["Nb₂C is indexed in P-3m1, with a = 3.127 Å, c = 4.972 Å, as DFT relaxed it. It started from the Materials Project's entry mp-2318, which PET-MAD relaxed first."], "structure_relaxed_by_PET_MAD": {"cell_angstrom": [[-4.69, -5.661, 0.0], [10.944, -5.661, 0.0], [0.0, 0.0, 27.322]], "elements": ["Nb", "Nb", "Nb", "Nb", "Nb", "C", "C", "C", "C", "C", "Nb", "Nb", "Nb", "Nb", "Nb", "Nb", "Nb", "Nb", "Nb", "Nb", "C", "C", "C", "C", "C", "Nb", "Nb", "Nb", "Nb", "Nb", "Nb", "Nb", "Nb", "Nb", "Nb", "C", "C", "C", "C", "C", "Nb", "Nb", "Nb", "Nb", "Nb", "Nb", "Nb", "Nb", "Nb", "Nb", "C", "C", "C", "C", "C", "Nb", "Nb", "Nb", "Nb", "Nb", "Mo", "Mo", "Mo", "Mo", "Mo", "Mo", "Mo", "Mo", "Mo", "Mo", "Mo", "Mo", "Mo", "Mo", "Mo", "Mo", "Mo", "Mo", "Mo", "Mo", "Mo", "Mo", "Mo", "Mo", "Mo", "Mo", "Mo", "Mo", "Mo", "Mo", "Mo", "Mo", "Mo", "Mo", "Mo", "Mo", "Mo", "Mo", "Mo", "Mo", "Mo", "Mo", "Mo", "Mo", "Mo", "Mo", "Mo", "Mo", "Mo", "Mo", "Mo", "Mo"], "positions_angstrom": [[-0.0, -4.595, 5.521], [3.126, -4.595, 5.521], [-3.127, -4.595, 5.521], [6.253, -4.595, 5.521], [4.69, -10.256, 5.521], [-1.564, -3.123, 5.5], [1.563, -3.123, 5.5], [6.254, -8.785, 5.5], [4.69, -3.123, 5.5], [3.127, -8.785, 5.5], [0.0, -1.643, 5.826], [3.127, -1.643, 5.826], [7.818, -7.304, 5.826], [1.564, -7.304, 5.826], [4.691, -7.304, 5.826], [-1.563, -3.311, 7.8], [1.564, -3.311, 7.8], [6.254, -8.972, 7.8], [4.691, -3.311, 7.8], [3.127, -8.972, 7.8], [0.0, -1.775, 7.972], [3.127, -1.775, 7.972], [7.817, -7.437, 7.972], [1.564, -7.437, 7.972], [4.69, -7.437, 7.972], [9.381, -5.909, 8.168], [-3.127, -5.909, 8.168], [6.254, -5.909, 8.168], [0.0, -5.909, 8.168], [3.127, -5.909, 8.168], [-0.004, -2.016, 10.148], [3.124, -2.006, 10.15], [7.82, -7.655, 10.134], [1.552, -7.675, 10.163], [4.71, -7.67, 10.148], [9.379, -6.151, 10.378], [-3.132, -6.15, 10.353], [6.261, -6.146, 10.379], [-0.005, -6.165, 10.395], [3.124, -6.16, 10.342], [-1.552, -4.666, 10.577], [1.55, -4.668, 10.592], [6.245, -10.292, 10.493], [4.684, -4.648, 10.504], [7.816, -4.65, 10.524], [9.429, -6.369, 12.601], [-3.195, -6.303, 12.551], [6.267, -6.278, 12.614], [-0.028, -6.366, 12.648], [3.16, -6.367, 12.511], [-1.566, -4.796, 13.093], [1.556, -4.868, 13.125], [6.259, -10.436, 12.709], [4.664, -4.824, 12.719], [7.812, -4.816, 12.85], [0.022, -3.291, 12.845], [3.158, -3.302, 12.781], [7.766, -8.92, 12.688], [6.211, -3.258, 12.813], [4.666, -9.03, 12.826], [4.264, -8.143, 15.196], [2.086, -6.536, 15.011], [-0.012, -4.863, 15.082], [-2.127, -3.168, 15.077], [6.628, -7.224, 15.13], [4.482, -5.192, 14.9], [2.225, -3.58, 15.176], [0.123, -1.779, 15.125], [8.814, -5.676, 15.124], [6.795, -4.05, 15.18], [-0.13, -7.923, 15.157], [-2.212, -6.189, 15.043], [6.454, -10.221, 14.928], [4.286, -9.881, 17.357], [2.082, -8.126, 17.365], [-0.064, -6.395, 17.336], [-2.246, -4.662, 17.332], [6.56, -8.604, 17.307], [4.361, -6.8, 17.322], [2.226, -5.086, 17.34], [0.036, -3.343, 17.352], [8.838, -7.275, 17.348], [6.644, -5.536, 17.354], [4.508, -3.788, 17.328], [2.337, -2.036, 17.364], [0.174, -0.303, 17.302], [4.319, -8.356, 19.599], [2.154, -6.614, 19.599], [-0.01, -4.872, 19.599], [-2.175, -3.13, 19.599], [6.604, -7.05, 19.599], [4.44, -5.308, 19.599], [2.275, -3.566, 19.599], [0.11, -1.824, 19.599], [8.889, -5.743, 19.599], [6.725, -4.001, 19.599], [-0.13, -7.92, 19.599], [-2.295, -6.179, 19.599], [6.484, -10.098, 19.599], [4.259, -9.88, 21.822], [2.094, -8.138, 21.822], [-0.07, -6.396, 21.822], [-2.235, -4.654, 21.822], [6.544, -8.574, 21.822], [4.379, -6.832, 21.822], [2.215, -5.09, 21.822], [0.05, -3.348, 21.822], [8.829, -7.267, 21.822], [6.664, -5.525, 21.822], [4.5, -3.783, 21.822], [2.335, -2.042, 21.822], [0.17, -0.3, 21.822]]}, "structure_relaxed_by_DFT": {"cell_angstrom": [[-4.69, -5.661, 0.0], [10.944, -5.661, 0.0], [0.0, 0.0, 27.322]], "elements": ["Nb", "Nb", "Nb", "Nb", "Nb", "C", "C", "C", "C", "C", "Nb", "Nb", "Nb", "Nb", "Nb", "Nb", "Nb", "Nb", "Nb", "Nb", "C", "C", "C", "C", "C", "Nb", "Nb", "Nb", "Nb", "Nb", "Nb", "Nb", "Nb", "Nb", "Nb", "C", "C", "C", "C", "C", "Nb", "Nb", "Nb", "Nb", "Nb", "Nb", "Nb", "Nb", "Nb", "Nb", "C", "C", "C", "C", "C", "Nb", "Nb", "Nb", "Nb", "Nb", "Mo", "Mo", "Mo", "Mo", "Mo", "Mo", "Mo", "Mo", "Mo", "Mo", "Mo", "Mo", "Mo", "Mo", "Mo", "Mo", "Mo", "Mo", "Mo", "Mo", "Mo", "Mo", "Mo", "Mo", "Mo", "Mo", "Mo", "Mo", "Mo", "Mo", "Mo", "Mo", "Mo", "Mo", "Mo", "Mo", "Mo", "Mo", "Mo", "Mo", "Mo", "Mo", "Mo", "Mo", "Mo", "Mo", "Mo", "Mo", "Mo", "Mo", "Mo", "Mo"], "positions_angstrom": [[-0.0, -4.595, 5.521], [3.126, -4.595, 5.521], [-3.127, -4.595, 5.521], [6.253, -4.595, 5.521], [4.69, -10.256, 5.521], [-1.564, -3.123, 5.5], [1.563, -3.123, 5.5], [6.254, -8.785, 5.5], [4.69, -3.123, 5.5], [3.127, -8.785, 5.5], [0.0, -1.643, 5.826], [3.127, -1.643, 5.826], [7.818, -7.304, 5.826], [1.564, -7.304, 5.826], [4.691, -7.304, 5.826], [-1.563, -3.311, 7.8], [1.564, -3.311, 7.8], [6.254, -8.972, 7.8], [4.691, -3.311, 7.8], [3.127, -8.972, 7.8], [0.0, -1.775, 7.972], [3.127, -1.775, 7.972], [7.817, -7.437, 7.972], [1.564, -7.437, 7.972], [4.69, -7.437, 7.972], [9.381, -5.909, 8.168], [-3.127, -5.909, 8.168], [6.254, -5.909, 8.168], [0.0, -5.909, 8.168], [3.127, -5.909, 8.168], [0.001, -1.993, 10.156], [3.12, -1.979, 10.161], [7.823, -7.632, 10.149], [1.556, -7.647, 10.165], [4.712, -7.643, 10.147], [9.384, -6.113, 10.347], [-3.125, -6.116, 10.335], [6.264, -6.111, 10.346], [-0.006, -6.128, 10.371], [3.125, -6.123, 10.327], [-1.55, -4.624, 10.562], [1.549, -4.631, 10.588], [6.253, -10.267, 10.497], [4.688, -4.616, 10.51], [7.826, -4.606, 10.536], [9.433, -6.319, 12.564], [-3.188, -6.251, 12.526], [6.28, -6.227, 12.574], [-0.034, -6.318, 12.6], [3.161, -6.334, 12.495], [-1.551, -4.765, 13.08], [1.554, -4.844, 13.098], [6.274, -10.382, 12.697], [4.67, -4.79, 12.706], [7.823, -4.778, 12.85], [0.03, -3.249, 12.815], [3.154, -3.265, 12.768], [7.788, -8.859, 12.685], [6.218, -3.22, 12.807], [4.684, -8.971, 12.787], [4.252, -8.163, 15.159], [2.075, -6.563, 14.986], [-0.01, -4.866, 15.034], [-2.121, -3.154, 15.05], [6.622, -7.204, 15.095], [4.471, -5.205, 14.873], [2.234, -3.591, 15.14], [0.141, -1.769, 15.092], [8.806, -5.678, 15.091], [6.797, -4.065, 15.153], [-0.135, -7.908, 15.126], [-2.206, -6.183, 15.026], [6.444, -10.202, 14.901], [4.281, -9.884, 17.314], [2.075, -8.125, 17.339], [-0.066, -6.395, 17.316], [-2.24, -4.663, 17.29], [6.547, -8.592, 17.288], [4.364, -6.811, 17.3], [2.21, -5.086, 17.296], [0.033, -3.336, 17.319], [8.833, -7.264, 17.316], [6.64, -5.533, 17.316], [4.503, -3.791, 17.304], [2.333, -2.035, 17.333], [0.17, -0.3, 17.279], [4.316, -8.356, 19.552], [2.151, -6.614, 19.552], [-0.014, -4.872, 19.552], [-2.178, -3.13, 19.552], [6.601, -7.049, 19.552], [4.436, -5.307, 19.552], [2.271, -3.565, 19.552], [0.107, -1.823, 19.552], [8.886, -5.743, 19.552], [6.721, -4.001, 19.552], [-0.134, -7.92, 19.552], [-2.299, -6.178, 19.552], [6.481, -10.098, 19.552], [4.256, -9.88, 21.775], [2.091, -8.138, 21.775], [-0.074, -6.396, 21.775], [-2.239, -4.654, 21.775], [6.541, -8.574, 21.775], [4.376, -6.832, 21.775], [2.211, -5.09, 21.775], [0.046, -3.348, 21.775], [8.826, -7.267, 21.775], [6.661, -5.525, 21.775], [4.496, -3.783, 21.775], [2.332, -2.041, 21.775], [0.167, -0.299, 21.775]]}, "notes_on_the_results": {"warnings": ["The ceramic's top, from which the height is taken, is at its highest C, and 0.28 Å above the bare face's. Of the atoms in its outer 1 Å, 2 of 5 C have risen by 0.26 to 0.28 Å, 1 of 10 Nb has risen by 0.11 Å, 2 of 5 C have sunk by 0.11 to 0.12 Å and 1 of 10 Nb has sunk by 0.11 Å. The rest have kept their heights within 0.1 Å."]}, "run_times": ["search of a film's placings with PET-MAD (112 atoms): 70 s on 16 vCPUs (AMD EPYC).", "r²SCAN+rVV10 relaxation of a slab, 5 runs (52 to 112 atoms): 32 to 683 s each on 16 vCPUs (AMD EPYC, Intel Xeon)."]}